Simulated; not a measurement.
{"formula": "TlAg2InBr6", "space_group": "R3", "property": "refractive index and optical absorption", "method": {"name": "r²SCAN+rVV10 by independent particles, moved to HSE06's gap, without excitons, local fields, phonons or spin–orbit coupling", "program": "dft", "known_error": "In our tests on 54 crystals with direct gaps over 1.2 eV, it missed the refractive index measured below the gap by 3% on average, while Abbe numbers were about a quarter too high, and absorption near the edge was often only half the measured."}, "notes": ["If p, d or f levels of Tl form a band edge, spin–orbit coupling mixes them, which can brighten a weak or forbidden transition, though not one that parity forbids, and can shrink the spread between polarisations.", "The onsets share the error of HSE06's gap. In our tests on 80 compounds of Cu or Ag, HSE06 missed the measured gap by 0.35 eV on average, and was usually too narrow.", "In our tests on five halides of Tl or Pb, HSE06's gap with the coupling was 0.4 to 1.0 eV narrower than the measured one.", "Coordinates of k are in the reciprocal axes of the conventional cell.", "The remaining notes are on the crystal's structure and ground state.", "r²SCAN+rVV10 puts Cu's and Ag's filled d levels too high, so such a compound's gap is typically 1 to 2 eV too narrow, and can close."], "caution": "Some of these results are doubtful; see the notes after them.", "structure": {"cell": {"a": 7.158, "c": 20.07}, "sites": [["Tl", "3a", 0, 0, 0], ["Ag", "3a", 0, 0, 0.1777], ["Ag", "3a", 0, 0, 0.7025], ["In", "3a", 0, 0, 0.5185], ["Br", "9b", 0.0141, 0.3225, 0.4449], ["Br", "9b", 0.0727, 0.7297, 0.2677]], "relaxed_in": "r²SCAN+rVV10", "starting_structure": "a calculated one from the Alexandria database"}, "values": {"refractive_index_at_long_wavelengths": 2.11, "electronic_permittivity": 4.44, "refractive_index_at_589_nm": 2.2, "refractive_index_at_589_nm_by_polarisation": {"across c": 2.21, "along c": 2.2}, "birefringence_at_long_wavelengths": 0.004, "birefringence_at_589_nm": 0.009, "abbe_number": 13, "onset_of_direct_absorption_at_1_per_μm_eV": 2.99, "onset_above_band_gap_eV": 0.32, "onset_of_direct_absorption_at_10_per_μm_eV": 3.58, "direct_absorption_at_589_nm_per_μm": 0, "efficiency_of_an_ideal_solar_cell_0.5_μm_thick_by_direct_absorption_percent": 4.3}, "ground_state": {"method": "r²SCAN+rVV10", "program": "dft", "energy_above_hull_meV_per_atom": 41, "magnetic_order": "none"}, "notes_on_the_results": {"notes": ["Every transition is moved up by 0.79 eV, which makes the least direct gap 2.91 eV, as in HSE06. The band gap in HSE06 is 2.67 eV, and without phonons nothing is absorbed between the two.", "The transition across r²SCAN+rVV10's least direct gap, at a point near k = (0, 0, 0.27), is weak: its Kane energy 2|p|²/m is 0.07 eV, as a mean over polarisations (0.11 across c and 0.00 along c). The first transition at that point whose mean Kane energy is 1 eV or more lies 2.08 eV higher.", "Some polarisation reaches 1 per μm at 2.96 eV, and at 3.09 eV all of them do, a spread of 0.13 eV. By axis, it is first reached at 2.96 eV across c and 3.09 eV along c.", "Up to 10 eV, the mean ε₂, smoothed by 0.1 eV, has 6 peaks, of which the lowest in energy and the most prominent are 0.78 at 3.2 eV, 2.2 at 3.7 eV, 4.9 at 5.6 eV and 6.1 at 7.1 eV.", "Sunlight (AM1.5G) offers 4.3 mA/cm² above the band gap of 2.67 eV, of which a film 500 nm thick on a mirror, with no reflection at its front, absorbs 2.0 by direct transitions. With only the radiative loss of a perfect absorber with that gap, a film's efficiency would be 4.3%.", "Spin–orbit coupling, which is left out, narrows the least direct gap by 0.05 eV, and may move the onsets by as much."]}, "run_times": {"this_property": ["HSE06 single point with band energies (10 atoms, 50 k-points, bands at 3 k-points): 32 s on 16 vCPUs (Intel Xeon).", "r²SCAN+rVV10 single point with independent-particle optics (10 atoms, 4×4×4 k-mesh, 106 bands, k·p interpolation between the k-points): 69 s on 4 vCPUs (Intel Xeon).", "r²SCAN+rVV10 single point with independent-particle optics (10 atoms, 4×4×4 k-mesh, 1 k-point for the optics, 20 empty bands): 75 s on 4 vCPUs (Intel Xeon).", "Together these used 18 vCPU-minutes."]}}